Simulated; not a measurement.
{"formula": "YRhAl", "space_group": "P-62m", "property": "electric field gradients and quadrupole couplings", "method": {"name": "r²SCAN", "program": "dft", "known_error": "In our tests on 74 crystals, 83 quadrupole couplings of various elements lay typically 10% from the measured ones, and within 25% four times in five, though small ones can be far off."}, "notes": ["The gradients are for atoms at rest. Vzz is the tensor's principal value of largest size. A coupling is the size of eQVzz/h, for the isotope's tabulated quadrupole moment Q (Stone, IAEA, INDC(NDS)-0833, 2021). A site's number counts its element's sites in the structure's order."], "caution": "Some of these results are doubtful; see the notes after them.", "structure": {"cell": {"a": 7.07, "c": 3.966}, "sites": [["Y", "3f", 0.4156, 0, 0], ["Rh", "1a", 0, 0, 0], ["Rh", "2d", "1/3", "2/3", 0.5], ["Al", "3g", 0.7619, 0, 0.5]], "relaxed_in": "r²SCAN", "starting_structure": "a calculated one from the Alexandria database"}, "values": {"sites": {"Y": {"Vzz_1e21_V_per_m2": -3.6, "asymmetry": 0.92}, "Rh1": {"Vzz_1e21_V_per_m2": 2.74, "asymmetry": 0.0}, "Rh2": {"Vzz_1e21_V_per_m2": 12.7, "asymmetry": 0.0}, "Al": {"Vzz_1e21_V_per_m2": 1.06, "asymmetry": 0.11, "Vzz_axis": "at right angles to c", "isotope": "27Al", "quadrupole_coupling_size_MHz": 3.75, "highest_NQR_line_MHz": 1.12}}}, "ground_state": {"method": "r²SCAN", "program": "dft", "energy_above_hull_meV_per_atom": 37, "magnetic_order": "none"}, "notes_on_the_results": {"notes": ["Among the atoms of Al, Vzz lies along 3 different directions.", "By Löwdin's projections, Al's p orbital along the axis of Vzz holds 0.72 electrons, and the two across it 0.77 each on average. These counts move charge from anions to cations, so they compare only between sites with like neighbours, and to about 0.03 electron. In our tests an imbalance of under 0.2 electron followed the gradient poorly.", "At Y, Rh1 and Rh2, a coarser mesh of k-points may change the gradient by up to a quarter, or by 0.04 × 10²¹ V/m² where it is small.", "Where the asymmetry is near 1, Vzz's sign and axis say little.", "The remaining notes are on the crystal's structure and ground state.", "The crystal lies 37 meV per atom above another structure of this formula, one built by analogy with a form of HoRhAl, in space group Pnma."]}, "run_times": {"this_property": ["r²SCAN single point with electric field gradients (9 atoms, 3,024 k-points): 25 s on 16 vCPUs (Intel Xeon).", "r²SCAN single point with electric field gradients (9 atoms, 1,296 k-points): 18 s on 4 vCPUs (AMD EPYC).", "r²SCAN single point (9 atoms, 637 k-points): 14 s on 4 vCPUs (AMD EPYC).", "Together these used 8.8 vCPU-minutes."]}}